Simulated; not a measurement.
{"formula": "BaSnF6", "space_group": "R-3", "property": "point defect", "of": {"defect": "La on Ba's site"}, "method": {"name": "r²SCAN supercell at one k-point, searched from several starting structures in PBEsol, relaxed in VASP, given its energies by single points in our DFT code, corrected for its size, and set against HSE06's band edges", "program": "VASP 6.6.1 for the supercells' structures, with our DFT code for their energies, our DFT code for the band edges and the permittivity, and pydefect 0.10.1 for the correction", "known_error": "Twenty donors' levels were 0.15 eV from measured ones on average, but the seven deeper than 0.1 eV were 0.4 off and the worst 1.4; formation energies were 0.5 eV off for Schottky and Frenkel pairs, nearly all in halides, and a like calculation of neutral oxygen vacancies was 0.8 eV off. All those tests but the oxygen vacancies' had VASP's energies for the supercells, and not our DFT code's. The cells weren't relaxed again in our DFT code, which would usually change the energies only slightly."}, "notes": ["Charges from +1 to −1 were calculated, in a supercell of 64 atoms whose images lie 9.9 Å apart. There, at one mean-value k-point, away from Γ, VASP relaxed eleven defect structures with PBEsol, and then, with r²SCAN, the best at each charge that the defect held. A relaxation stops, often at its first step in the second functional, once it is predicted to gain under 4 meV more in the first or 8 meV in the second, and that gain is counted. One that runs out of steps may have up to 50 meV left. The size correction (after Kumagai and Oba) uses a static permittivity of 8.5 to 8.6 by axis.", "Where La has a partly filled d or f shell, its levels are less sure, since r²SCAN misplaces such a shell.", "The remaining notes are on the crystal's structure and ground state.", "The gap of a halide in r²SCAN is typically 25 to 35% too narrow, by our tests."], "caution": "Some of these results are doubtful; see the notes after them.", "values": {"host_band_gap_eV": 7.85, "stable_charges": null, "transition_levels": [{"charges": "+1/0", "above_valence_band_eV": null, "below_conduction_band_eV": null}, {"charges": "0/-1", "above_valence_band_eV": null, "below_conduction_band_eV": null}], "formation_energy_with_fermi_level_at_valence_band_top_eV": {"+1": -4.53, "0": null, "-1": 8.31}, "formation_energy_with_fermi_level_in_mid_gap_eV": -0.61, "growth_for_these_energies": {"favours_the_defect": "most", "chemical_potentials_from_elements_at_0_K_eV": {"La": -8.61, "Ba": -7.05}, "in_equilibrium_with": ["solid LaF₃ from the Materials Project", "solid Sn₃F₈ from the Materials Project", "solid LaSnF₇ from the Materials Project"]}, "unpaired_electrons": {"+1": 0, "0": 1, "-1": 0}}, "structure": {"cell": {"a": 7.407, "c": 7.383}, "sites": [["Ba", "3a", 0, 0, 0], ["Sn", "3b", 0, 0, 0.5], ["F", "18f", 0.0669, 0.2346, 0.6657]], "relaxed_in": "r²SCAN", "starting_structure": "a calculated one from the Materials Project"}, "ground_state": {"method": "r²SCAN", "program": "our DFT code", "energy_above_hull_meV_per_atom": 0, "magnetic_order": "none"}, "notes_on_the_results": {"notes": ["Aligned by the mean electrostatic potential, HSE06's valence-band top lies 1.13 eV below r²SCAN's, and its conduction-band bottom 0.34 eV above r²SCAN's, whose gap is 6.38 eV with the supercell's settings. These values leave out spin–orbit coupling, which hardly changes the ground state's gap. Unless it is said below, a deep level stays put while those edges move, so its depth changes by that edge's shift.", "The formation energies and levels are from single points in our DFT code with r²SCAN, at the same k-point, on the structures that VASP relaxed: the perfect cell's and the defect's at charges of +1, 0 and −1, and also as the trapped electron distorts it. The elements' energies are our DFT code's too, as the chemical potentials are. The structures, the spins, the orbitals that decide which states count and the relaxation that follows a capture are VASP's. So are r²SCAN's own gap and band edges above.", "The charges' crossing (+1/−1) lies 6.42 eV above the valence-band top.", "At a charge of +1, it has 12 F at 2.61 to 2.71 Å, where Ba had 12 F at 2.80 to 2.92 Å. At a charge of −1, it has 10 F at 2.30 to 3.01 Å, where Ba had 12 F at 2.80 to 2.92 Å (of which 2 F are now 3.12 to 3.16 Å away). At a charge of 0 the defect has the localised electron. 46% of its orbital is on one Sn, with 50% in all on six F nearby. The Sn's 6 bonds to F, of 1.97 to 2.00 Å, lengthen by between 0.11 and 0.23 Å.", "The following capture's numbers are only for information, and aren't settled, since the energy of one of its two charges isn't. At a charge of 0 the defect can capture a hole from the valence-band top, which frees 5.84 eV. The atoms then move, by 3.6 amu^½ Å in mass-weighted distance, and give 2.27 eV to phonons, so the emission peaks at 3.57 eV. Of that relaxation, 0.56 eV is the correction for the cell's size, mostly for the ions' polarisation beyond it. The motion and its forces are only those within the cell. By the forces that set off that motion, the phonons' mean energy is 48 meV, and so the Huang–Rhys factor is 47. That makes the band 0.78 eV wide at half its height in the cold, and 0.91 eV at 300 K. The two states' parabolas cross 1.4 eV up, which is the classical barrier to capture without light. Any error in HSE06's gap passes into these energies.", "At a charge of 0 the electron is loosely trapped. In our tests such ones came out up to 1.1 eV deeper than in HSE06, so that charge's energy and levels aren't settled.", "These numbers aren't settled, and are only for information. The charges that came out stable are +1, 0 and −1. With the Fermi level at the valence-band top, the formation energy came out at 1.31 eV at a charge of 0. A localised carrier's energy is from an orbital of the distorted cell without it, and moves with its band edge from r²SCAN to HSE06. Counted from the valence-band top, the runs put the level (+1/0) at 5.84 eV and the level (0/−1) at 7.00 eV.", "F₂ is taken as no richer than at 1000 K and 1 bar, and all else is at 0 K. With the Fermi level less than 4.53 eV above the valence-band top its energy is below zero, so it would form until it had pushed the Fermi level back.", "Only the nearest neighbours are listed, so longer bonds may be left out. HSE06 often makes so wide a gap too narrow, by a few tenths of an eV or, in the widest, by over 2 eV, so levels may lie further from one edge or both than is given, and one just inside the true gap may be missed. The edges' error also passes into the formation energies of charged states, and of those with a shallow or localised carrier."]}, "run_times": {"this_property": ["Our DFT code, r²SCAN single point, 6 runs: from 6 s (8 atoms, 81 k-points) to 72 s (64 atoms, 1 k-point, spin-polarised) on 4 vCPUs, summing to 3.0 min.", "Our DFT code, HSE06 single point (8 atoms, 54 k-points): 15 s on 16 vCPUs (AMD EPYC).", "Our DFT code, r²SCAN single point with band energies, 2 runs (8 atoms, 160 k-points): 7 s (bands at 4 k-points) and 14 s (bands at 18 k-points) on 4 vCPUs.", "Our DFT code, r²SCAN DFPT Γ-point phonons, permittivity and Born charges with their ground state (8 atoms, 81 k-points, further k-points of its own for the field's response): 13 s on 16 vCPUs (AMD EPYC).", "pydefect, finite-size charge corrections, 15 runs: 2 to 5 s each on 4 vCPUs, summing to 43 s.", "Its runs, timed or not, include those on the perfect crystal, and any on an element, but not those behind its hull of competing phases."]}}